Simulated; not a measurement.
{"formula": "BaCr2(SeO3)4", "space_group": "P-1", "property": "band gap", "method": {"name": "HSE06, without phonons or spin–orbit coupling", "program": "dft", "known_error": "In our tests on 44 magnetic insulators of 3d metals, HSE06 missed the measured gap, mostly an edge of absorption, by 0.7 eV on average, and was usually too wide."}, "notes": ["Whether the gap is direct is judged in the zone of the magnetic cell, which is twice as large as the crystal's primitive cell and folds its bands.", "Excitations within a partly filled d shell can absorb light far below this gap.", "The remaining notes are on the crystal's structure and ground state.", "r²SCAN+U can choose the wrong magnetic order, or give one to a crystal that really has none."], "values": {"band_gap_eV": 4.51, "gap_type": "indirect", "least_direct_gap_eV": 4.73, "sizes_of_the_largest_moments_within_atomic_spheres_μB": {"Cr": 2.46}}, "structure": {"cell": {"a": 5.223, "b": 6.826, "c": 7.732, "alpha": 85.4, "beta": 90.07, "gamma": 85.8}, "sites": [["Ba", "1a", 0, 0, 0], ["Cr", "1b", 0, 0, 0.5], ["Cr", "1e", 0.5, 0.5, 0], ["Se", "2i", 0.0074, 0.449, 0.2567], ["Se", "2i", 0.4812, 0.2076, 0.6691], ["O", "2i", 0.0262, 0.7119, 0.569], ["O", "2i", 0.1708, 0.6404, 0.9046], ["O", "2i", 0.2363, 0.9339, 0.31], ["O", "2i", 0.2741, 0.0274, 0.6701], ["O", "2i", 0.3124, 0.3809, 0.1982], ["O", "2i", 0.4464, 0.2519, 0.8842]], "relaxed_in": "r²SCAN+U (U = 1 eV on Cr)", "starting_structure": "a guess, made by putting other elements into another crystal's structure, and relaxing or resizing it with learned potentials"}, "ground_state": {"method": "r²SCAN+U", "program": "dft", "energy_above_hull_meV_per_atom": 0, "band_gap_eV": 3.12, "magnetic_order": "antiferromagnetic"}, "run_times": {"this_property": ["HSE06 single point with band energies (38 atoms, 12 k-points, bands at 7 k-points, spin-polarised): 65 s on 32 vCPUs (AMD EPYC)."]}}